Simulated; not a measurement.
{"formula": "CrFe7", "space_group": "Fm-3m", "property": "relaxed structure and formation energy", "method": {"name": "r²SCAN", "program": "dft", "known_error": "On magnetic metals in our tests, it missed measured formation enthalpies by 0.08 eV per atom and volumes by 2% on average. Its competing phases and elements may have used any of our builds. Put on one zero, their energies agreed within 0.13 meV per atom in nine of ten, but about one magnetic run in fifty ended in another state."}, "notes": ["A learned potential took the relaxation's first steps, and DFT finished it. No distortion of lower symmetry was looked for, except any that an order of spins or orbitals brings, so the crystal may be unstable against one.", "The hull is built from a list of measured and predicted phases of these elements, in the same method. Most of those were relaxed by a learned potential and then loosely by DFT, which in a few left the potential's cell as it was.", "In our tests the cohesive energies of 22 transition metals missed by 0.4 eV per atom on average, and a compound carries its elements' errors in proportion.", "The states at the Fermi level are averaged over about 0.1 eV.", "A label such as Fe1 counts that element's sites, in the structure's order.", "The formation energy is relative to antiferromagnetic bcc Cr and ferromagnetic bcc Fe.", "r²SCAN puts the magnetic metals Cr, Fe and Co too low in energy beside many of their compounds, so one that has been made can seem unstable, most of all where that element is among its competing phases. In our tests, the formation energies of CoSb, Co₂P, Zr₂Co, HfCo₂, FeGe, FeSi and Cr₃Si lay about 0.1 to 0.2 eV per atom above measured ones, but those of Pt's alloys with Cr or Fe (CrPt₃, FePt, FePt₃ and Fe₃Pt) lay about as far below.", "r²SCAN can give a metal moments that are too large, or that the real one lacks, and can choose the wrong order."], "values": {"formation_energy_eV_per_atom": 0.16, "energy_above_hull_meV_per_atom": 160, "cohesive_energy_eV_per_atom": 4.36, "band_gap_eV": 0.0, "states_at_fermi_level_per_eV_per_atom": 0.78, "unenhanced_sommerfeld_coefficient_mJ_per_K2_per_mol_of_atoms": 1.83, "density_g_per_cm3": 7.56, "volume_Å3_per_atom": 12.16, "magnetic_order": "ferrimagnetic", "kind_of_order_is_decided_in_this_method": true, "net_moment_μB_per_formula_unit": 15.43, "dimensions_of_bonding": 3, "is_polar": false, "nearest_neighbours_Å": {"Cr–Fe": 2.58, "Fe–Fe": 2.58}, "neighbours": {"Cr": "12 Fe at 2.58 Å [cuboctahedron]", "Fe1": "12 Fe at 2.58 Å [cuboctahedron]", "Fe2": "2 Cr at 2.58 Å and 10 Fe at 2.58 Å [cuboctahedron]"}, "lowest_mixture_of_other_formulas": [{"formula": "Fe", "share_of_atoms": 0.875}, {"formula": "Cr", "share_of_atoms": 0.125}], "energy_above_that_mixture_meV_per_atom": 160}, "structure": {"cell": {"a": 7.3}, "sites": [["Cr", "4a", 0, 0, 0], ["Fe", "4b", 0.5, 0.5, 0.5], ["Fe", "24d", 0, 0.25, 0.25]], "relaxed_in": "r²SCAN", "before_relaxation": {"source": "a calculated one from the Alexandria database", "space_group": "Fm-3m", "cell": {"a": 7.044}, "sites": [["Cr", "4a", 0, 0, 0], ["Fe", "4b", 0.5, 0.5, 0.5], ["Fe", "24d", 0, 0.25, 0.25]]}}, "notes_on_the_results": {"notes": ["Another structure of this formula, one from Alexandria in space group I4/mmm, lies 129 meV per atom below the crystal. That structure has a formation energy of 0.031 eV per atom and 11.8 Å³ per atom, and is listed with 8 atoms in its primitive cell. On its own mesh of k-points, that structure's gap is zero in r²SCAN."]}, "run_times": {"relaxation_and_ground_state": ["The learned potential PET-OMat, first guess at the structure, which DFT may not use (8 atoms): 8 s on 4 vCPUs (Intel Xeon).", "r²SCAN single point, 3 runs (8 atoms, spin-polarised): from 22 s to 2.0 min (both of those: 7×7×7 k-mesh, light settings) on 4 vCPUs (Intel Xeon), summing to 3.8 min.", "r²SCAN relaxation (8 atoms, 432 k-points, spin-polarised, 6 steps): 25 s on 4 vCPUs (Intel Xeon).", "r²SCAN relaxation (8 atoms, 7×7×7 k-mesh, spin-polarised, 6 steps): 20 s on 16 vCPUs (Intel Xeon).", "r²SCAN single point, 20 runs (8 atoms, spin-polarised): from 7 s (7×7×7 k-mesh, light settings) to 39 s (1,024 k-points) on 4 vCPUs (Intel Xeon), summing to 7.1 min.", "r²SCAN single point with band energies (8 atoms, 1,024 k-points, bands at 96 k-points, spin-polarised): 9 s on 16 vCPUs (Intel Xeon).", "Together these used 53 vCPU-minutes."]}}